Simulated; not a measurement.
{"formula": "LiNH2", "space_group": "I-4", "property": "band gap", "method": {"name": "HSE06, without phonons or spin–orbit coupling, but for the values that name the coupling", "program": "dft"}, "notes": ["Coordinates of k are in the reciprocal axes of the conventional cell."], "caution": "The crystal's structure or ground state is in some doubt; see the notes after the results.", "structure": {"cell": {"a": 4.942, "c": 10.257}, "sites": [["Li", "2a", 0, 0, 0], ["Li", "2c", 0, 0.5, 0.25], ["Li", "4e", 0, 0, 0.2435], ["N", "8g", 0.2309, 0.255, 0.1341], ["H", "8g", 0.0836, 0.3325, 0.6248], ["H", "8g", 0.1099, 0.7292, 0.4412]], "relaxed_in": "r²SCAN", "starting_structure": "a measured one, of the deuterated compound, from the Crystallography Open Database"}, "values": {"band_gap_eV": 4.88, "gap_type": "indirect", "valence_top_at": "zone-boundary point k = (0.5, 0.5, 0)", "conduction_bottom_at": "Γ", "least_direct_gap_eV": 5.07, "least_direct_gap_at": "Γ", "band_gap_with_spin_orbit_eV": 4.88}, "ground_state": {"method": "r²SCAN", "program": "dft", "energy_above_hull_meV_per_atom": 0, "band_gap_eV": 3.88, "magnetic_order": "none"}, "notes_on_the_results": {"notes": ["Spin–orbit coupling doesn't change the gap in r²SCAN on this structure, and so is taken not to change HSE06's.", "The remaining notes are on the crystal's structure and ground state.", "Only estimates put some other structures of this formula higher, so one may still be lower. They rest partly on a stored DFT result in the DFT code's r²SCAN+rVV10, shifted by a fit to the scale of the DFT code's r²SCAN, and partly on structures that a learned potential relaxed, and DFT didn't."], "on_the_method": {"known_error": "In our tests on crystals other than halides to which it gave 4 to 6 eV, HSE06 missed 14 measured band gaps by 0.4 eV on average, nearly always too narrow, and 28 edges of absorption by as much, either way."}}, "run_times": {"this_property": ["HSE06 single point (16 atoms, 4×4×4 k-mesh): 9 s on 16 vCPUs (AMD EPYC).", "r²SCAN+SOC single point with band energies (16 atoms, 75 k-points, with a search for the band edges over many further k-points): 10 s on 16 vCPUs (AMD EPYC).", "Together these used 5.1 vCPU-minutes.", "Of these, the runs added for a study of the band edges with spin–orbit coupling (methods run: r²SCAN+SOC) used 2.7 vCPU-minutes.", "A calculation may also rest on runs that weren't added for it."]}}